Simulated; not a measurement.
{"formula": "Rb3Y3TiS8", "space_group": "R-3m", "property": "electric field gradients and quadrupole couplings", "method": {"name": "r²SCAN+rVV10", "program": "dft", "known_error": "In our tests on 74 crystals, 83 quadrupole couplings of various elements lay typically 10% from the measured ones, and within 25% four times in five, though small ones can be far off."}, "notes": ["The gradients are for atoms at rest. Vzz is the tensor's principal value of largest size. A coupling is the size of eQVzz/h, for the isotope's tabulated quadrupole moment Q (Stone, IAEA, INDC(NDS)-0833, 2021). A site's number counts its element's sites in the structure's order.", "The remaining notes are on the crystal's structure and ground state.", "The gap in r²SCAN+rVV10 is typically 20 to 30% too narrow, by our tests."], "values": {"sites": {"Rb": {"Vzz_1e21_V_per_m2": -7.62, "asymmetry": 0.24, "isotope": "87Rb", "quadrupole_coupling_size_MHz": 24.6, "highest_NQR_line_MHz": 12.4}, "Y": {"Vzz_1e21_V_per_m2": 3.59, "asymmetry": 0.19}, "Ti": {"Vzz_1e21_V_per_m2": 0.181, "asymmetry": 0.0, "Vzz_axis": "along c", "isotope": "49Ti", "quadrupole_coupling_size_MHz": 1.08, "highest_NQR_line_MHz": 0.231}, "S1": {"Vzz_1e21_V_per_m2": 1.05, "asymmetry": 0.0, "isotope": "33S", "quadrupole_coupling_size_MHz": 1.76, "highest_NQR_line_MHz": 0.882}, "S2": {"Vzz_1e21_V_per_m2": 3.94, "asymmetry": 0.15, "isotope": "33S", "quadrupole_coupling_size_MHz": 6.61, "highest_NQR_line_MHz": 3.31}}}, "structure": {"cell": {"a": 7.819, "c": 23.229}, "sites": [["Rb", "9d", 0.5, 0, 0.5], ["Y", "9e", 0.5, 0, 0], ["Ti", "3a", 0, 0, 0], ["S", "6c", 0, 0, 0.2685], ["S", "18h", 0.1528, 0.8472, 0.0604]], "relaxed_in": "r²SCAN+rVV10", "starting_structure": "a calculated one from the Alexandria database"}, "ground_state": {"method": "r²SCAN+rVV10", "program": "dft", "energy_above_hull_meV_per_atom": 34, "magnetic_order": "none"}, "run_times": {"this_property": ["r²SCAN+rVV10 single point with electric field gradients (15 atoms, 100 k-points): 40 s on 4 vCPUs (Intel Xeon)."]}}